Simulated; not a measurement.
{"formula": "Cu4PtO5", "space_group": "P2/m", "property": "Bader charges", "method": {"name": "r²SCAN+U (U = 3 eV on Cu), with Bader's analysis of the density", "program": "our DFT code", "known_error": "In our tests on over 100 crystals, our DFT code's and VASP's mean charges of an element differed by 0.01 e in the median, and by about 0.3 e at most, in perchlorates, where our DFT code's match a calculation with all the electrons."}, "notes": ["Sites are numbered by element in the order of the structure's list, and are given only where an element's atoms differ by 0.05 e or more.", "A Bader charge is not an oxidation state: in a salt it's usually smaller, and in an alloy it also counts how the atoms share the space.", "Our own script averages the atoms' charges, and gives any maximum of the density on a bond between two like atoms of a non-metal or metalloid to those atoms.", "Electrons between the atoms, as in an electride, count as an atom's unless the density has a maximum there.", "The values leave out spin–orbit coupling.", "The remaining notes are on the crystal's structure and ground state.", "r²SCAN+U can choose the wrong magnetic order, or give one to a crystal that really has none."], "caution": "The crystal's structure or ground state is in some doubt; see the notes after the results.", "values": {"mean_charges_e": {"Cu": 1.08, "Pt": 0.99, "O": -1.06}, "charges_of_unlike_sites_e": {"Cu1": 1.09, "Cu2": 1.0, "Cu3": 1.09, "Cu4": 1.09, "Cu5": 1.08, "O1": -1.05, "O2": -1.05, "O3": -1.11, "O4": -1.04, "O5": -1.05}, "mean_basin_volumes_Å3": {"Cu": 10.8, "Pt": 15.8, "O": 10.7}}, "structure": {"cell": {"a": 6.008, "b": 2.889, "c": 13.047, "beta": 96.24}, "sites": [["Cu", "1a", 0, 0, 0], ["Cu", "1e", 0.5, 0.5, 0], ["Cu", "2m", 0.2017, 0, 0.797], ["Cu", "2m", 0.4007, 0, 0.5975], ["Cu", "2n", 0.0962, 0.5, 0.404], ["Pt", "2n", 0.2987, 0.5, 0.2025], ["O", "2n", 0.005, 0.5, 0.7445], ["O", "2n", 0.199, 0.5, 0.0496], ["O", "2n", 0.2007, 0.5, 0.5501], ["O", "2n", 0.3968, 0.5, 0.8498], ["O", "2n", 0.3956, 0.5, 0.3559]], "relaxed_in": "r²SCAN+U (U = 3 eV on Cu)", "starting_structure": "a calculated one from the Alexandria database"}, "ground_state": {"method": "r²SCAN+U", "program": "our DFT code", "energy_above_hull_meV_per_atom": 19, "magnetic_order": "antiferromagnetic", "kind_of_order_is_decided_in_this_method": false}, "notes_on_the_results": {"notes": ["The remaining notes are on the crystal's structure and ground state.", "The magnetic order is undecided, since the lowest states are too close to rank with confidence.", "In its magnetic order, a distortion strains the crystal by up to 0.5% and shifts atoms by up to 0.04 Å, which is averaged out in the structure that is given.", "The crystal comes out as a metal with its U, which suits insulators: a U favours moments, and an order of charges or orbitals that would open a gap can be missed."]}, "run_times": {"this_property": ["Our DFT code, r²SCAN+U single point with Bader charges (40 atoms, 240 k-points, spin-polarised): 5.2 min on 32 vCPUs (AMD EPYC)."]}}